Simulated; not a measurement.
{"formula": "NiCrO4", "space_group": "Cmcm", "property": "refractive index and optical absorption", "method": {"name": "r²SCAN+U by independent particles, moved to HSE06's gap, without excitons, local fields, phonons or spin–orbit coupling", "program": "dft", "known_error": "We have no test on magnets, and in our tests on 54 other crystals with direct gaps over 1.2 eV, it missed the refractive index measured below the gap by 3% on average."}, "notes": ["In a magnet one shift for all transitions is crude, and those within an ion's own shell, which colour many such crystals, are missing.", "The onsets share the error of HSE06's gap. In our tests on 44 magnetic insulators of 3d metals, HSE06 missed the measured gap, mostly an edge of absorption, by 0.7 eV on average, and was usually too wide.", "The remaining notes are on the crystal's structure and ground state.", "In our tests on oxides of divalent Mn or Ni, the gap in r²SCAN with a U was mostly too narrow, by up to 1.8 eV.", "r²SCAN+U can choose the wrong magnetic order, or give one to a crystal that really has none."], "values": {"refractive_index_at_long_wavelengths": 2.32, "electronic_permittivity": 5.4, "refractive_index_at_589_nm": 2.47, "refractive_index_at_589_nm_by_polarisation": {"along a": 2.49, "along b": 2.49, "along c": 2.42}, "birefringence_at_long_wavelengths": 0.045, "birefringence_at_589_nm": 0.074, "abbe_number": 11, "onset_of_direct_absorption_at_1_per_μm_eV": 3.2, "onset_above_band_gap_eV": 0.04, "onset_of_direct_absorption_at_10_per_μm_eV": 3.56, "direct_absorption_at_589_nm_per_μm": 0, "efficiency_of_an_ideal_solar_cell_0.5_μm_thick_by_direct_absorption_percent": 2.8}, "structure": {"cell": {"a": 5.466, "b": 8.221, "c": 6.171}, "sites": [["Ni", "4a", 0, 0, 0], ["Cr", "4c", 0, 0.3578, 0.25], ["O", "8f", 0, 0.2438, 0.0383], ["O", "8g", 0.254, 0.4746, 0.25]], "relaxed_in": "r²SCAN+U (U = 2.4 eV on Ni and 1 eV on Cr)", "starting_structure": "a measured one from the Crystallography Open Database"}, "ground_state": {"method": "r²SCAN+U", "program": "dft", "energy_above_hull_meV_per_atom": 0, "magnetic_order": "antiferromagnetic"}, "notes_on_the_results": {"notes": ["Every transition is moved up by 0.96 eV, which makes the least direct gap 3.18 eV, as in HSE06. The band gap in HSE06 is 3.16 eV, and without phonons nothing is absorbed between the two.", "The transition across r²SCAN+U's least direct gap is weak: its Kane energy 2|p|²/m is 0.49 eV, as a mean over polarisations (0.00 along a, 1.2 along b and 0.30 along c). That is summed over the 2 transitions within about 0.03 eV of the lowest. The first transition at that point whose mean Kane energy is 1 eV or more lies 2.27 eV higher.", "Some polarisation reaches 1 per μm at 3.19 eV, and at 3.29 eV all of them do, a spread of 0.10 eV. By axis, it is first reached at 3.29 eV along a, 3.19 eV along b and 3.19 eV along c.", "Up to 10 eV, the mean ε₂, smoothed, has peaks of 7.3 at 4.1 eV and 7.7 at 5.1 eV.", "Sunlight (AM1.5G) offers 1.2 mA/cm² above the band gap of 3.16 eV, of which a film 500 nm thick on a mirror, with no reflection at its front, absorbs 1.1. With only the radiative loss of a perfect absorber with that gap, a film's efficiency would be 2.8%."]}, "run_times": {"this_property": ["HSE06 single point with band energies (24 atoms, 36 k-points, bands at 3 k-points, spin-polarised): 3.2 min on 16 vCPUs (AMD EPYC).", "r²SCAN+U single point with independent-particle optics, 2 runs (24 atoms, 144 k-points, spin-polarised): 23 s (1 k-point for the optics, 73 empty bands) and 12 min (104 empty bands) on 16 vCPUs (AMD EPYC).", "Together these used 4.1 vCPU-hours."]}}